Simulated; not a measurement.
{"formula": "SrIn2S4", "space_group": "Fddd", "property": "infrared spectrum", "method": {"name": "r²SCAN+rVV10, from the harmonic vibrations at Γ and the Born charges, with the response to a field in r²SCAN", "program": "dft", "known_error": "In our tests of r²SCAN on 200 measured infrared and Raman lines of 41 crystals, half of the frequencies were within 1.6% and nine in ten within 7%, soft ones worst, but no intensity was compared with a measurement."}, "notes": ["By symmetry, the optical modes are 19Ag + 22B1g + 21B2g + 22B3g, seen in Raman spectra alone; 21B1u + 20B2u + 21B3u, seen in infrared spectra alone; and 19Au, seen in neither.", "Only a few kinds of bond are examined in naming a mode's motion, so it may also stretch others.", "The lines are at their harmonic, transverse frequencies. Stability away from Γ wasn't calculated. Intensities are areas, averaged over directions and for a mole of the formula as it's written. A relative one has the largest as 100, and is null where symmetry forbids the line. Brackets give the direction of the field that is absorbed. Only the main shares of the kinetic energy are given.", "The remaining notes are on the crystal's structure and ground state.", "The gap in r²SCAN+rVV10 is typically 20 to 30% too narrow, by our tests."], "caution": "Some of these results are doubtful; see the notes after them.", "structure": {"origin_choice": 2, "cell": {"a": 13.066, "b": 20.901, "c": 21.098}, "sites": [["Sr", "8a", 0.125, 0.125, 0.125], ["Sr", "8b", 0.125, 0.125, 0.625], ["Sr", "16f", 0.125, 0.3717, 0.125], ["In", "32h", 0.0911, 0, 0.9464], ["In", "32h", 0.1242, 0.2507, 0.488], ["S", "32h", -0.0011, 0.0895, 0.9997], ["S", "32h", 0.006, 0.0016, 0.1565], ["S", "32h", 0.0014, 0.0888, 0.5], ["S", "32h", 0.0182, -0.0014, 0.6628]], "relaxed_in": "r²SCAN+rVV10", "starting_structure": "a measured one from the Crystallography Open Database"}, "values": {"infrared_active_lines": 62, "strongest_line_cm-1": 332, "its_intensity_km_per_mol": 251, "total_intensity_km_per_mol": 2218, "highest_polar_longitudinal_frequency_cm-1": 364, "lines": [{"frequency_cm-1": 49, "symmetry": "B3u (∥ a)", "relative_intensity": 0, "raman_active": false, "kinetic_energy": "In 73%, S 25%"}, {"frequency_cm-1": 50, "symmetry": "B3g", "relative_intensity": null, "raman_active": true, "kinetic_energy": "In 62%, S 21%, Sr 17%"}, {"frequency_cm-1": 50, "symmetry": "B1g", "relative_intensity": null, "raman_active": true, "kinetic_energy": "In 62%, S 21%, Sr 17%"}, {"frequency_cm-1": 51, "symmetry": "B2u (∥ b)", "relative_intensity": 0, "raman_active": false, "kinetic_energy": "In 73%, S 21%"}, {"frequency_cm-1": 54, "symmetry": "B1u (∥ c)", "relative_intensity": 0, "raman_active": false, "kinetic_energy": "In 63%, Sr 20%, S 17%"}, {"frequency_cm-1": 54, "symmetry": "Au", "relative_intensity": null, "raman_active": false, "kinetic_energy": "In 72%, S 19%"}, {"frequency_cm-1": 55, "symmetry": "B3g", "relative_intensity": null, "raman_active": true, "kinetic_energy": "In 61%, S 20%, Sr 19%"}, {"frequency_cm-1": 57, "symmetry": "B1u (∥ c)", "relative_intensity": 0, "raman_active": false, "kinetic_energy": "In 66%, S 18%, Sr 16%"}, {"frequency_cm-1": 57, "symmetry": "B3u (∥ a)", "relative_intensity": 0, "raman_active": false, "kinetic_energy": "In 66%, Sr 17%, S 17%"}, {"frequency_cm-1": 59, "symmetry": "B2g", "relative_intensity": null, "raman_active": true, "kinetic_energy": "In 69%, S 23%"}, {"frequency_cm-1": 60, "symmetry": "B2u (∥ b)", "relative_intensity": 0, "raman_active": false, "kinetic_energy": "In 77%, S 21%"}, {"frequency_cm-1": 60, "symmetry": "B1u (∥ c)", "relative_intensity": 0, "raman_active": false, "kinetic_energy": "In 70%, S 21%"}, {"frequency_cm-1": 60, "symmetry": "B3u (∥ a)", "relative_intensity": 0, "raman_active": false, "kinetic_energy": "In 70%, S 19%"}, {"frequency_cm-1": 61, "symmetry": "B3g", "relative_intensity": null, "raman_active": true, "kinetic_energy": "In 50%, Sr 36%"}, {"frequency_cm-1": 62, "symmetry": "B2g", "relative_intensity": null, "raman_active": true, "kinetic_energy": "In 77%, S 18%"}, {"frequency_cm-1": 62, "symmetry": "Ag", "relative_intensity": null, "raman_active": true, "kinetic_energy": "In 82%, S 17%"}, {"frequency_cm-1": 64, "symmetry": "B2g", "relative_intensity": null, "raman_active": true, "kinetic_energy": "In 69%, S 18%"}, {"frequency_cm-1": 64, "symmetry": "B2u (∥ b)", "relative_intensity": 0, "raman_active": false, "kinetic_energy": "In 73%, S 20%"}, {"frequency_cm-1": 65, "symmetry": "Au", "relative_intensity": null, "raman_active": false, "kinetic_energy": "In 76%, S 20%"}, {"frequency_cm-1": 65, "symmetry": "B1g", "relative_intensity": null, "raman_active": true, "kinetic_energy": "In 51%, Sr 35%"}, {"frequency_cm-1": 67, "symmetry": "B3g", "relative_intensity": null, "raman_active": true, "kinetic_energy": "Sr 54%, In 36%"}, {"frequency_cm-1": 67, "symmetry": "Au", "relative_intensity": null, "raman_active": false, "kinetic_energy": "In 79%, S 20%"}, {"frequency_cm-1": 68, "symmetry": "Ag", "relative_intensity": null, "raman_active": true, "kinetic_energy": "In 72%, S 19%"}, {"frequency_cm-1": 68, "symmetry": "Au", "relative_intensity": null, "raman_active": false, "kinetic_energy": "In 80%, S 19%"}, {"frequency_cm-1": 69, "symmetry": "B1u (∥ c)", "relative_intensity": 0, "raman_active": false, "kinetic_energy": "Sr 46%, In 36%, S 17%"}, {"frequency_cm-1": 69, "symmetry": "Ag", "relative_intensity": null, "raman_active": true, "kinetic_energy": "In 80%, S 19%"}, {"frequency_cm-1": 69, "symmetry": "B1g", "relative_intensity": null, "raman_active": true, "kinetic_energy": "In 65%, Sr 20%"}, {"frequency_cm-1": 72, "symmetry": "B3u (∥ a)", "relative_intensity": 0, "raman_active": false, "kinetic_energy": "Sr 51%, In 31%, S 18%"}, {"frequency_cm-1": 73, "symmetry": "B1g", "relative_intensity": null, "raman_active": true, "kinetic_energy": "In 48%, Sr 39%"}, {"frequency_cm-1": 77, "symmetry": "B3g", "relative_intensity": null, "raman_active": true, "kinetic_energy": "In 44%, Sr 43%"}, {"frequency_cm-1": 77, "symmetry": "B3u (∥ a)", "relative_intensity": 0, "raman_active": false, "kinetic_energy": "Sr 51%, In 30%, S 19%"}, {"frequency_cm-1": 78, "symmetry": "B2u (∥ b)", "relative_intensity": 0, "raman_active": false, "kinetic_energy": "In 54%, Sr 24%, S 22%"}, {"frequency_cm-1": 78, "symmetry": "B1u (∥ c)", "relative_intensity": 2, "raman_active": false, "kinetic_energy": "Sr 49%, In 30%, S 21%"}, {"frequency_cm-1": 78, "symmetry": "B1g", "relative_intensity": null, "raman_active": true, "kinetic_energy": "In 45%, Sr 43%"}, {"frequency_cm-1": 81, "symmetry": "B2g", "relative_intensity": null, "raman_active": true, "kinetic_energy": "Sr 44%, In 38%, S 19%"}, {"frequency_cm-1": 82, "symmetry": "B3u (∥ a)", "relative_intensity": 0, "raman_active": false, "kinetic_energy": "Sr 54%, In 31%"}, {"frequency_cm-1": 83, "symmetry": "Ag", "relative_intensity": null, "raman_active": true, "kinetic_energy": "In 46%, Sr 37%, S 18%"}, {"frequency_cm-1": 84, "symmetry": "B2g", "relative_intensity": null, "raman_active": true, "kinetic_energy": "Sr 50%, In 30%, S 21%"}, {"frequency_cm-1": 86, "symmetry": "Au", "relative_intensity": null, "raman_active": false, "kinetic_energy": "In 57%, S 24%, Sr 19%"}, {"frequency_cm-1": 86, "symmetry": "B3u (∥ a)", "relative_intensity": 3, "raman_active": false, "kinetic_energy": "Sr 51%, In 37%"}, {"frequency_cm-1": 86, "symmetry": "B3g", "relative_intensity": null, "raman_active": true, "kinetic_energy": "Sr 60%, In 34%"}, {"frequency_cm-1": 88, "symmetry": "B2u (∥ b)", "relative_intensity": 0, "raman_active": false, "kinetic_energy": "In 53%, Sr 25%, S 22%"}, {"frequency_cm-1": 89, "symmetry": "B1g", "relative_intensity": null, "raman_active": true, "kinetic_energy": "Sr 54%, In 37%"}, {"frequency_cm-1": 91, "symmetry": "B3g", "relative_intensity": null, "raman_active": true, "kinetic_energy": "Sr 52%, In 38%"}, {"frequency_cm-1": 92, "symmetry": "B1u (∥ c)", "relative_intensity": 0, "raman_active": false, "kinetic_energy": "In 59%, Sr 29%"}, {"frequency_cm-1": 98, "symmetry": "Au", "relative_intensity": null, "raman_active": false, "kinetic_energy": "In 66%, S 30%"}, {"frequency_cm-1": 100, "symmetry": "B2u (∥ b)", "relative_intensity": 2, "raman_active": false, "kinetic_energy": "Sr 56%, In 28%, S 16%"}, {"frequency_cm-1": 101, "symmetry": "B1u (∥ c)", "relative_intensity": 5, "raman_active": false, "kinetic_energy": "Sr 47%, In 39%"}, {"frequency_cm-1": 106, "symmetry": "B1g", "relative_intensity": null, "raman_active": true, "kinetic_energy": "Sr 72%, In 22%"}, {"frequency_cm-1": 107, "symmetry": "B3u (∥ a)", "relative_intensity": 4, "raman_active": false, "kinetic_energy": "Sr 69%, In 18%"}, {"frequency_cm-1": 108, "symmetry": "B1u (∥ c)", "relative_intensity": 0, "raman_active": false, "kinetic_energy": "Sr 74%, In 16%"}, {"frequency_cm-1": 109, "symmetry": "B3g", "relative_intensity": null, "raman_active": true, "kinetic_energy": "Sr 68%, In 26%"}, {"frequency_cm-1": 112, "symmetry": "B3u (∥ a)", "relative_intensity": 5, "raman_active": false, "kinetic_energy": "Sr 53%, In 36%"}, {"frequency_cm-1": 113, "symmetry": "B1u (∥ c)", "relative_intensity": 0, "raman_active": false, "kinetic_energy": "Sr 70%, In 21%"}, {"frequency_cm-1": 115, "symmetry": "B2u (∥ b)", "relative_intensity": 0, "raman_active": false, "kinetic_energy": "Sr 45%, S 31%, In 24%"}, {"frequency_cm-1": 116, "symmetry": "B2g", "relative_intensity": null, "raman_active": true, "kinetic_energy": "In 63%, Sr 20%, S 17%"}, {"frequency_cm-1": 117, "symmetry": "B1g", "relative_intensity": null, "raman_active": true, "kinetic_energy": "Sr 82%"}, {"frequency_cm-1": 117, "symmetry": "Au", "relative_intensity": null, "raman_active": false, "kinetic_energy": "Sr 41%, S 29%, In 29%"}, {"frequency_cm-1": 117, "symmetry": "Ag", "relative_intensity": null, "raman_active": true, "kinetic_energy": "In 67%, Sr 18%, S 16%"}, {"frequency_cm-1": 132, "symmetry": "B2g", "relative_intensity": null, "raman_active": true, "kinetic_energy": "In 49%, Sr 31%, S 20%"}, {"frequency_cm-1": 132, "symmetry": "Ag", "relative_intensity": null, "raman_active": true, "kinetic_energy": "In 61%, S 33%"}, {"frequency_cm-1": 132, "symmetry": "B2g", "relative_intensity": null, "raman_active": true, "kinetic_energy": "Sr 45%, In 36%, S 19%"}, {"frequency_cm-1": 133, "symmetry": "Ag", "relative_intensity": null, "raman_active": true, "kinetic_energy": "S 88%"}, {"frequency_cm-1": 135, "symmetry": "B1g", "relative_intensity": null, "raman_active": true, "kinetic_energy": "In 70%, S 29%"}, {"frequency_cm-1": 136, "symmetry": "B2u (∥ b)", "relative_intensity": 0, "raman_active": false, "kinetic_energy": "Sr 63%, S 22%"}, {"frequency_cm-1": 139, "symmetry": "B3g", "relative_intensity": null, "raman_active": true, "kinetic_energy": "In 53%, S 44%"}, {"frequency_cm-1": 141, "symmetry": "B1g", "relative_intensity": null, "raman_active": true, "kinetic_energy": "In 61%, S 35%"}, {"frequency_cm-1": 145, "symmetry": "Ag", "relative_intensity": null, "raman_active": true, "kinetic_energy": "In 79%, S 20%"}, {"frequency_cm-1": 147, "symmetry": "B1g", "relative_intensity": null, "raman_active": true, "kinetic_energy": "S 77%"}, {"frequency_cm-1": 147, "symmetry": "B3g", "relative_intensity": null, "raman_active": true, "kinetic_energy": "S 72%, In 18%"}, {"frequency_cm-1": 148, "symmetry": "B2g", "relative_intensity": null, "raman_active": true, "kinetic_energy": "S 92%"}, {"frequency_cm-1": 151, "symmetry": "B3g", "relative_intensity": null, "raman_active": true, "kinetic_energy": "S 54%, In 34%"}, {"frequency_cm-1": 151, "symmetry": "B2g", "relative_intensity": null, "raman_active": true, "kinetic_energy": "In 53%, Sr 26%, S 21%"}, {"frequency_cm-1": 153, "symmetry": "B3g", "relative_intensity": null, "raman_active": true, "kinetic_energy": "S 67%, In 19%"}, {"frequency_cm-1": 153, "symmetry": "B2g", "relative_intensity": null, "raman_active": true, "kinetic_energy": "S 77%"}, {"frequency_cm-1": 156, "symmetry": "Ag", "relative_intensity": null, "raman_active": true, "kinetic_energy": "S 83%"}, {"frequency_cm-1": 163, "symmetry": "B3u (∥ a)", "relative_intensity": 21, "raman_active": false, "kinetic_energy": "S 80%, In 17%"}, {"frequency_cm-1": 164, "symmetry": "B1u (∥ c)", "relative_intensity": 59, "raman_active": false, "kinetic_energy": "S 83%"}, {"frequency_cm-1": 166, "symmetry": "B1g", "relative_intensity": null, "raman_active": true, "kinetic_energy": "S 91%"}, {"frequency_cm-1": 167, "symmetry": "B3u (∥ a)", "relative_intensity": 21, "raman_active": false, "kinetic_energy": "S 91%"}, {"frequency_cm-1": 170, "symmetry": "B1u (∥ c)", "relative_intensity": 1, "raman_active": false, "kinetic_energy": "S 97%"}, {"frequency_cm-1": 170, "symmetry": "Au", "relative_intensity": null, "raman_active": false, "kinetic_energy": "S 86%"}, {"frequency_cm-1": 170, "symmetry": "B2u (∥ b)", "relative_intensity": 0, "raman_active": false, "kinetic_energy": "S 80%"}, {"frequency_cm-1": 171, "symmetry": "B3u (∥ a)", "relative_intensity": 0, "raman_active": false, "kinetic_energy": "S 88%"}, {"frequency_cm-1": 171, "symmetry": "B1g", "relative_intensity": null, "raman_active": true, "kinetic_energy": "S 90%"}, {"frequency_cm-1": 172, "symmetry": "B3g", "relative_intensity": null, "raman_active": true, "kinetic_energy": "S 92%"}, {"frequency_cm-1": 173, "symmetry": "B2u (∥ b)", "relative_intensity": 0, "raman_active": false, "kinetic_energy": "S 90%"}, {"frequency_cm-1": 174, "symmetry": "B1u (∥ c)", "relative_intensity": 80, "raman_active": false, "kinetic_energy": "S 88%"}, {"frequency_cm-1": 177, "symmetry": "B3g", "relative_intensity": null, "raman_active": true, "kinetic_energy": "S 88%"}, {"frequency_cm-1": 177, "symmetry": "B1g", "relative_intensity": null, "raman_active": true, "kinetic_energy": "S 95%"}, {"frequency_cm-1": 179, "symmetry": "B3u (∥ a)", "relative_intensity": 3, "raman_active": false, "kinetic_energy": "S 90%"}, {"frequency_cm-1": 180, "symmetry": "B1u (∥ c)", "relative_intensity": 11, "raman_active": false, "kinetic_energy": "S 89%"}, {"frequency_cm-1": 184, "symmetry": "Au", "relative_intensity": null, "raman_active": false, "kinetic_energy": "S 93%"}, {"frequency_cm-1": 188, "symmetry": "B2u (∥ b)", "relative_intensity": 31, "raman_active": false, "kinetic_energy": "S 79%, Sr 17%"}, {"frequency_cm-1": 188, "symmetry": "B2g", "relative_intensity": null, "raman_active": true, "kinetic_energy": "S 76%, Sr 20%"}, {"frequency_cm-1": 188, "symmetry": "Au", "relative_intensity": null, "raman_active": false, "kinetic_energy": "S 99%"}, {"frequency_cm-1": 190, "symmetry": "B2u (∥ b)", "relative_intensity": 90, "raman_active": false, "kinetic_energy": "S 77%, Sr 20%"}, {"frequency_cm-1": 191, "symmetry": "Au", "relative_intensity": null, "raman_active": false, "kinetic_energy": "S 89%"}, {"frequency_cm-1": 192, "symmetry": "B2g", "relative_intensity": null, "raman_active": true, "kinetic_energy": "S 80%, Sr 17%"}, {"frequency_cm-1": 192, "symmetry": "Ag", "relative_intensity": null, "raman_active": true, "kinetic_energy": "S 89%"}, {"frequency_cm-1": 195, "symmetry": "Ag", "relative_intensity": null, "raman_active": true, "kinetic_energy": "S 92%"}, {"frequency_cm-1": 242, "symmetry": "B3u (∥ a)", "relative_intensity": 12, "raman_active": false, "kinetic_energy": "S 85%", "motion": "stretches In–S"}, {"frequency_cm-1": 243, "symmetry": "B2g", "relative_intensity": null, "raman_active": true, "kinetic_energy": "S 83%, In 17%", "motion": "stretches In–S"}, {"frequency_cm-1": 243, "symmetry": "Ag", "relative_intensity": null, "raman_active": true, "kinetic_energy": "S 84%, In 16%", "motion": "stretches In–S"}, {"frequency_cm-1": 243, "symmetry": "B1u (∥ c)", "relative_intensity": 60, "raman_active": false, "kinetic_energy": "S 83%, In 16%", "motion": "stretches In–S"}, {"frequency_cm-1": 254, "symmetry": "B2u (∥ b)", "relative_intensity": 0, "raman_active": false, "kinetic_energy": "S 84%, In 16%", "motion": "stretches In–S"}, {"frequency_cm-1": 256, "symmetry": "B3g", "relative_intensity": null, "raman_active": true, "kinetic_energy": "S 85%", "motion": "stretches In–S"}, {"frequency_cm-1": 258, "symmetry": "Au", "relative_intensity": null, "raman_active": false, "kinetic_energy": "S 86%", "motion": "stretches In–S"}, {"frequency_cm-1": 259, "symmetry": "B3u (∥ a)", "relative_intensity": 99, "raman_active": false, "kinetic_energy": "S 85%", "motion": "stretches In–S"}, {"frequency_cm-1": 259, "symmetry": "B2g", "relative_intensity": null, "raman_active": true, "kinetic_energy": "S 86%", "motion": "stretches In–S"}, {"frequency_cm-1": 261, "symmetry": "B2u (∥ b)", "relative_intensity": 0, "raman_active": false, "kinetic_energy": "S 86%", "motion": "stretches In–S"}, {"frequency_cm-1": 265, "symmetry": "B2g", "relative_intensity": null, "raman_active": true, "kinetic_energy": "S 87%", "motion": "stretches In–S"}, {"frequency_cm-1": 266, "symmetry": "B1g", "relative_intensity": null, "raman_active": true, "kinetic_energy": "S 87%", "motion": "stretches In–S"}, {"frequency_cm-1": 267, "symmetry": "B3g", "relative_intensity": null, "raman_active": true, "kinetic_energy": "S 87%", "motion": "stretches In–S"}, {"frequency_cm-1": 267, "symmetry": "Ag", "relative_intensity": null, "raman_active": true, "kinetic_energy": "S 88%", "motion": "stretches In–S"}, {"frequency_cm-1": 268, "symmetry": "B3g", "relative_intensity": null, "raman_active": true, "kinetic_energy": "S 81%, In 19%", "motion": "stretches In–S"}, {"frequency_cm-1": 270, "symmetry": "B1u (∥ c)", "relative_intensity": 16, "raman_active": false, "kinetic_energy": "S 90%", "motion": "stretches In–S"}, {"frequency_cm-1": 272, "symmetry": "B1g", "relative_intensity": null, "raman_active": true, "kinetic_energy": "S 82%, In 17%", "motion": "stretches In–S"}, {"frequency_cm-1": 274, "symmetry": "Au", "relative_intensity": null, "raman_active": false, "kinetic_energy": "S 86%", "motion": "stretches In–S"}, {"frequency_cm-1": 274, "symmetry": "B1g", "relative_intensity": null, "raman_active": true, "kinetic_energy": "S 85%", "motion": "stretches In–S"}, {"frequency_cm-1": 274, "symmetry": "B3u (∥ a)", "relative_intensity": 21, "raman_active": false, "kinetic_energy": "S 87%", "motion": "stretches In–S"}, {"frequency_cm-1": 276, "symmetry": "B3g", "relative_intensity": null, "raman_active": true, "kinetic_energy": "S 81%, In 19%", "motion": "stretches In–S"}, {"frequency_cm-1": 277, "symmetry": "B1g", "relative_intensity": null, "raman_active": true, "kinetic_energy": "S 82%, In 18%", "motion": "stretches In–S"}, {"frequency_cm-1": 277, "symmetry": "Ag", "relative_intensity": null, "raman_active": true, "kinetic_energy": "S 90%", "motion": "stretches In–S"}, {"frequency_cm-1": 278, "symmetry": "B1u (∥ c)", "relative_intensity": 1, "raman_active": false, "kinetic_energy": "S 87%", "motion": "stretches In–S"}, {"frequency_cm-1": 282, "symmetry": "B2u (∥ b)", "relative_intensity": 2, "raman_active": false, "kinetic_energy": "S 81%, In 19%", "motion": "stretches In–S"}, {"frequency_cm-1": 285, "symmetry": "Au", "relative_intensity": null, "raman_active": false, "kinetic_energy": "S 80%, In 20%", "motion": "stretches In–S"}, {"frequency_cm-1": 290, "symmetry": "B3u (∥ a)", "relative_intensity": 36, "raman_active": false, "kinetic_energy": "S 81%, In 19%", "motion": "stretches In–S"}, {"frequency_cm-1": 291, "symmetry": "B1u (∥ c)", "relative_intensity": 31, "raman_active": false, "kinetic_energy": "S 80%, In 20%", "motion": "stretches In–S"}, {"frequency_cm-1": 291, "symmetry": "Ag", "relative_intensity": null, "raman_active": true, "kinetic_energy": "S 88%", "motion": "stretches In–S"}, {"frequency_cm-1": 292, "symmetry": "B2u (∥ b)", "relative_intensity": 20, "raman_active": false, "kinetic_energy": "S 82%, In 18%", "motion": "stretches In–S"}, {"frequency_cm-1": 292, "symmetry": "B2g", "relative_intensity": null, "raman_active": true, "kinetic_energy": "S 88%", "motion": "stretches In–S"}, {"frequency_cm-1": 296, "symmetry": "B3u (∥ a)", "relative_intensity": 0, "raman_active": false, "kinetic_energy": "S 82%, In 18%", "motion": "stretches In–S"}, {"frequency_cm-1": 296, "symmetry": "Au", "relative_intensity": null, "raman_active": false, "kinetic_energy": "S 85%, In 15%", "motion": "stretches In–S"}, {"frequency_cm-1": 297, "symmetry": "B2u (∥ b)", "relative_intensity": 82, "raman_active": false, "kinetic_energy": "S 82%, In 18%", "motion": "stretches In–S"}, {"frequency_cm-1": 315, "symmetry": "B1u (∥ c)", "relative_intensity": 2, "raman_active": false, "kinetic_energy": "S 81%, In 18%", "motion": "stretches In–S"}, {"frequency_cm-1": 315, "symmetry": "B3u (∥ a)", "relative_intensity": 3, "raman_active": false, "kinetic_energy": "S 80%, In 19%", "motion": "stretches In–S"}, {"frequency_cm-1": 316, "symmetry": "Au", "relative_intensity": null, "raman_active": false, "kinetic_energy": "S 82%, In 18%", "motion": "stretches In–S"}, {"frequency_cm-1": 317, "symmetry": "B2u (∥ b)", "relative_intensity": 2, "raman_active": false, "kinetic_energy": "S 81%, In 19%", "motion": "stretches In–S"}, {"frequency_cm-1": 320, "symmetry": "B3g", "relative_intensity": null, "raman_active": true, "kinetic_energy": "S 95%", "motion": "stretches In–S"}, {"frequency_cm-1": 323, "symmetry": "Ag", "relative_intensity": null, "raman_active": true, "kinetic_energy": "S 97%", "motion": "stretches In–S"}, {"frequency_cm-1": 324, "symmetry": "B1g", "relative_intensity": null, "raman_active": true, "kinetic_energy": "S 96%", "motion": "stretches In–S"}, {"frequency_cm-1": 324, "symmetry": "B1u (∥ c)", "relative_intensity": 0, "raman_active": false, "kinetic_energy": "S 79%, In 20%", "motion": "stretches In–S"}, {"frequency_cm-1": 324, "symmetry": "B3g", "relative_intensity": null, "raman_active": true, "kinetic_energy": "S 94%", "motion": "stretches In–S"}, {"frequency_cm-1": 325, "symmetry": "B2g", "relative_intensity": null, "raman_active": true, "kinetic_energy": "S 96%", "motion": "stretches In–S"}, {"frequency_cm-1": 325, "symmetry": "B1g", "relative_intensity": null, "raman_active": true, "kinetic_energy": "S 95%", "motion": "stretches In–S"}, {"frequency_cm-1": 327, "symmetry": "Ag", "relative_intensity": null, "raman_active": true, "kinetic_energy": "S 97%", "motion": "stretches In–S"}, {"frequency_cm-1": 327, "symmetry": "B2g", "relative_intensity": null, "raman_active": true, "kinetic_energy": "S 96%", "motion": "stretches In–S"}, {"frequency_cm-1": 329, "symmetry": "Au", "relative_intensity": null, "raman_active": false, "kinetic_energy": "S 80%, In 20%", "motion": "stretches In–S"}, {"frequency_cm-1": 332, "symmetry": "B3u (∥ a)", "relative_intensity": 100, "raman_active": false, "kinetic_energy": "S 87%", "motion": "stretches In–S"}, {"frequency_cm-1": 332, "symmetry": "B1u (∥ c)", "relative_intensity": 5, "raman_active": false, "kinetic_energy": "S 87%", "motion": "stretches In–S"}, {"frequency_cm-1": 342, "symmetry": "B3u (∥ a)", "relative_intensity": 7, "raman_active": false, "kinetic_energy": "S 86%", "motion": "stretches In–S"}, {"frequency_cm-1": 342, "symmetry": "B1u (∥ c)", "relative_intensity": 39, "raman_active": false, "kinetic_energy": "S 86%", "motion": "stretches In–S"}, {"frequency_cm-1": 347, "symmetry": "B3g", "relative_intensity": null, "raman_active": true, "kinetic_energy": "S 79%, In 20%", "motion": "stretches In–S"}, {"frequency_cm-1": 353, "symmetry": "B1g", "relative_intensity": null, "raman_active": true, "kinetic_energy": "S 79%, In 21%", "motion": "stretches In–S"}, {"frequency_cm-1": 354, "symmetry": "B2u (∥ b)", "relative_intensity": 0, "raman_active": false, "kinetic_energy": "S 86%", "motion": "stretches In–S"}, {"frequency_cm-1": 355, "symmetry": "B3g", "relative_intensity": null, "raman_active": true, "kinetic_energy": "S 81%, In 19%", "motion": "stretches In–S"}, {"frequency_cm-1": 355, "symmetry": "Au", "relative_intensity": null, "raman_active": false, "kinetic_energy": "S 87%", "motion": "stretches In–S"}, {"frequency_cm-1": 357, "symmetry": "B2u (∥ b)", "relative_intensity": 0, "raman_active": false, "kinetic_energy": "S 87%", "motion": "stretches In–S"}, {"frequency_cm-1": 360, "symmetry": "B1g", "relative_intensity": null, "raman_active": true, "kinetic_energy": "S 81%, In 18%", "motion": "stretches In–S"}, {"frequency_cm-1": 360, "symmetry": "Au", "relative_intensity": null, "raman_active": false, "kinetic_energy": "S 86%", "motion": "stretches In–S"}, {"frequency_cm-1": 362, "symmetry": "B2g", "relative_intensity": null, "raman_active": true, "kinetic_energy": "S 82%, In 18%", "motion": "stretches In–S"}, {"frequency_cm-1": 366, "symmetry": "Ag", "relative_intensity": null, "raman_active": true, "kinetic_energy": "S 80%, In 20%", "motion": "stretches In–S"}, {"frequency_cm-1": 367, "symmetry": "B2g", "relative_intensity": null, "raman_active": true, "kinetic_energy": "S 80%, In 20%", "motion": "stretches In–S"}, {"frequency_cm-1": 368, "symmetry": "Ag", "relative_intensity": null, "raman_active": true, "kinetic_energy": "S 83%, In 17%", "motion": "stretches In–S"}]}, "ground_state": {"method": "r²SCAN+rVV10", "program": "dft", "energy_above_hull_meV_per_atom": 0, "magnetic_order": "none"}, "notes_on_the_results": {"notes": ["The second strongest line, at 259 cm⁻¹, is 99% as strong as the strongest, so a small error could make them change places.", "The Born charges, as means over directions and each element's atoms, are 2.56 for Sr, 2.81 for In and −2.04 for S. A line's dipole needn't follow from the mean Born charges, since their principal values run from 2.00 to 3.32 for In and from −2.77 to −1.53 for S."]}, "run_times": {"this_property": ["r²SCAN+rVV10 finite-difference Γ-point phonons with their ground state (56 atoms, 16 k-points): 48 min on 16 vCPUs (Intel Xeon).", "r²SCAN DFPT permittivity and Born charges with their ground state (56 atoms, 16 k-points, further k-points of its own for the field's response): 1.8 min on 16 vCPUs (AMD EPYC).", "Together these used 13 vCPU-hours."]}}